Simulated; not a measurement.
{"formula": "Mn2HfTe4", "space_group": "C2/m", "property": "phonon spectrum", "method": {"name": "harmonic phonons by finite displacements in r²SCAN+rVV10", "program": "The DFT code for the forces and phonopy 4.13 for the interpolation, with our own scripts for the force constants and sums", "known_error": "In our tests of r²SCAN on magnetic insulators, mostly with a U, the highest optical frequency at Γ, without any longitudinal shift, was typically 1% from the measured one and at worst 35% (17 crystals), and the entropy, which lacks the spins' part, up to 22% too low (4)."}, "notes": ["The force constants are from frozen waves at 6 distinct wavevectors, on a superlattice that is at least 8 Å across.", "The band gap in r²SCAN+rVV10 is too small for Born charges, so the LO–TO splitting is left out near Γ, and the top of each band of modes may be too low. So may the highest frequency, and any gap between the bands may be too wide or not be real.", "On a superlattice under 10 Å across the displacements may be off by 5% or more, since it has few of the long waves on which they rest.", "The sums over the modes are given whether or not the crystal survives to each temperature, and leave out anharmonicity, thermal expansion and the spins' part.", "An instability between the calculated wavevectors could be missed, as could a weak one to a uniform strain.", "The Debye temperature is that of a Debye spectrum with the same mean frequency, and can lie far from the usual one, which rests on the sound waves.", "The dispersion's lines are in the reciprocal axes of the conventional cell, and run from Γ up to the wave that doubles the primitive cell. A point with * is interpolated, which is least sure for the lowest branches, and can make a real mode imaginary. On a superlattice under 10 Å across, a low mode with * can be off by half or more, as one was in our test of HfVGe. Without the LO–TO splitting, its longitudinal modes may be too low at ζ = 0, and any interpolated point is less sure.", "Wavevectors q are in the reciprocal axes of the conventional cell.", "The values leave out spin–orbit coupling.", "The remaining notes are on the crystal's structure and ground state.", "r²SCAN+rVV10 can choose the wrong magnetic order, or give one to a crystal that really has none."], "caution": "Some of these results are doubtful; see the notes after them.", "structure": {"cell": {"a": 14.622, "b": 4.045, "c": 7.173, "beta": 117.59}, "sites": [["Mn", "4i", 0.2598, 0, 0.3059], ["Hf", "2a", 0, 0, 0], ["Te", "4i", 0.1124, 0, 0.4475], ["Te", "4i", 0.3654, 0, 0.0301]], "relaxed_in": "r²SCAN+rVV10", "starting_structure": "a calculated one from the Alexandria database"}, "values": {"has_imaginary_modes": false, "highest_frequency_cm-1": 196, "optical_frequencies_at_gamma_cm-1": [52, 54, 68, 69, 89, 90, 90, 108, 119, 123, 140, 142, 146, 148, 156, 158, 173, 190], "frequencies_at_zone_boundary_cm-1": {"q = (1, 0, 1/2)": [33, 35, 54, 56, 56, 63, 75, 88, 90, 91, 101, 124, 126, 129, 147, 147, 147, 156, 168, 176, 182], "q = (0, 0, 1/2)": [36, 41, 43, 45, 51, 62, 70, 85, 90, 99, 109, 111, 126, 144, 144, 146, 149, 158, 171, 176, 187], "q = (1, 0, 0)": [40, 41, 41, 55, 56, 65, 79, 83, 90, 92, 100, 105, 135, 136, 146, 150, 151, 152, 168, 182, 196], "q = (1/2, 1/2, 0)": [48, 62, 65, 71, 75, 82, 86, 88, 89, 107, 122, 124, 129, 134, 143, 147, 153, 163, 163, 172, 174], "q = (1/2, 1/2, 1/2)": [55, 58, 61, 69, 70, 76, 80, 94, 97, 102, 116, 122, 131, 139, 142, 145, 150, 162, 165, 176, 180]}, "dispersion_cm-1": {"(ζ, 0, 0)": {"ζ = 0": [0, 0, 0, 52, 54, 68, 69, 89, 90, 90, 108, 119, 123, 140, 142, 146, 148, 156, 158, 173, 190], "ζ = 1/4*": [13, 13, 24, 51, 54, 67, 69, 87, 90, 93, 107, 113, 127, 139, 144, 146, 148, 155, 160, 172, 192], "ζ = 1/2*": [24, 25, 46, 49, 55, 65, 68, 87, 91, 94, 105, 109, 130, 138, 146, 149, 149, 154, 164, 173, 195], "ζ = 3/4*": [34, 36, 45, 55, 58, 66, 69, 87, 91, 91, 102, 107, 133, 137, 146, 150, 151, 152, 167, 178, 196], "ζ = 1": [40, 41, 41, 55, 56, 65, 79, 83, 90, 92, 100, 105, 135, 136, 146, 150, 151, 152, 168, 182, 196]}, "(0, ζ, 0)": {"ζ = 0": [0, 0, 0, 52, 54, 68, 69, 89, 90, 90, 108, 119, 123, 140, 142, 146, 148, 156, 158, 173, 190], "ζ = 1/4*": [34, 38, 59, 72, 73, 75, 76, 88, 91, 102, 109, 110, 121, 134, 143, 154, 154, 159, 162, 167, 181], "ζ = 1/2*": [47, 65, 65, 73, 74, 81, 83, 88, 90, 109, 118, 123, 133, 135, 145, 150, 150, 163, 163, 172, 174], "ζ = 3/4*": [48, 54, 55, 60, 68, 76, 78, 91, 96, 104, 117, 122, 130, 133, 145, 148, 157, 159, 160, 171, 182], "ζ = 1": [40, 41, 41, 55, 56, 65, 79, 83, 90, 92, 100, 105, 135, 136, 146, 150, 151, 152, 168, 182, 196]}, "(0, 0, ζ)": {"ζ = 0": [0, 0, 0, 52, 54, 68, 69, 89, 90, 90, 108, 119, 123, 140, 142, 146, 148, 156, 158, 173, 190], "ζ = 1/8*": [11, 12, 24, 52, 53, 65, 69, 87, 90, 91, 108, 116, 127, 139, 144, 146, 148, 156, 160, 171, 190], "ζ = 1/4*": [21, 23, 45, 50, 52, 60, 68, 85, 90, 93, 108, 114, 130, 139, 146, 146, 149, 159, 165, 170, 190], "ζ = 3/8*": [30, 33, 46, 51, 51, 62, 66, 85, 90, 97, 109, 113, 127, 142, 146, 146, 149, 159, 169, 173, 188], "ζ = 1/2": [36, 41, 43, 45, 51, 62, 70, 85, 90, 99, 109, 111, 126, 144, 144, 146, 149, 158, 171, 176, 187]}}, "density_of_states": {"bin_width_cm-1": 10, "percent_of_modes": [0, 0, 1, 2, 4, 7, 8, 8, 6, 8, 5, 5, 6, 6, 8, 9, 8, 6, 2, 0]}, "mean_frequency_cm-1": 111, "mean_frequency_by_element_cm-1": {"Mn": 129, "Hf": 97, "Te": 105}, "debye_temperature_of_the_mean_frequency_K": 212, "widest_gap_cm-1": 0, "zero_point_energy_meV_per_atom": 20.6, "vibrational_free_energy_meV_per_atom": {"50 K": 19, "100 K": 13, "200 K": -15, "298 K": -55, "600 K": -220, "1000 K": -499}, "vibrational_entropy_J_per_K_mol_atoms": {"50 K": 7.1, "100 K": 18.4, "200 K": 33.7, "298 K": 43.3, "600 K": 60.4, "1000 K": 73.1}, "isochoric_heat_capacity_J_per_K_mol_atoms": {"50 K": 12.1, "100 K": 20.0, "200 K": 23.5, "298 K": 24.3, "600 K": 24.8, "1000 K": 24.9}, "isochoric_specific_heat_at_298_K_J_per_g_K": 0.213, "mean_on_site_force_constant_N_per_m": {"Mn": 60, "Hf": 116, "Te": 95}, "rms_displacement_along_one_axis_at_298_K_Å": {"Mn": 0.126, "Hf": 0.092, "Te": 0.1}, "rms_displacement_along_one_axis_at_0_K_Å": {"Mn": 0.054, "Hf": 0.035, "Te": 0.039}, "rms_displacement_by_axis_at_298_K_Å": {"Mn": {"a": 0.128, "b": 0.131, "c": 0.128}, "Hf": {"a": 0.09, "b": 0.093, "c": 0.095}, "Te": {"a": 0.102, "b": 0.101, "c": 0.098}}}, "ground_state": {"method": "r²SCAN+rVV10", "program": "dft", "energy_above_hull_meV_per_atom": 57, "magnetic_order": "antiferromagnetic"}, "notes_on_the_results": {"notes": ["With so small a gap the electrons are smeared by 0.15 eV, as a metal's are, which can put some of them across it.", "The zone's boundary is listed only where a wave doubles the cell. The softest mode there has 61% of its kinetic energy on Te, 23% on Mn and 16% on Hf, and moves the atoms mostly along b.", "The spectrum has no gap wider than 6 cm⁻¹.", "The forces are those of its calculated antiferromagnetic order at 0 K.", "The remaining notes are on the crystal's structure and ground state.", "Calculated moments can open a gap as narrow as this crystal's in one that is really a metal, as r²SCAN's do in TaSe₂, though a real gap may also be wider."]}, "run_times": {"this_property": ["r²SCAN+rVV10 single point, 65 runs (spin-polarised): from 36 s (7 atoms, 480 k-points) to 5.3 min (14 atoms, 240 k-points) on 16 vCPUs, summing to 1.7 h.", "phonopy, phonon spectrum and thermal properties from given force constants (7 atoms): 2 s on 4 vCPUs (Intel Xeon).", "phonopy, phonon density of states from given force constants (7 atoms): 1 s on 4 vCPUs (Intel Xeon).", "phonopy, phonon dispersion from given force constants (7 atoms): 1 s on 4 vCPUs (Intel Xeon).", "Together these used 27 vCPU-hours."]}}